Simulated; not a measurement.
{"formula": "SrCaN2", "space_group": "C2/m", "property": "dielectric response", "method": {"name": "r²SCAN finite displacements for the vibrations and the Born charges, by forces and Berry phases, and HSE06 perturbation theory for the electronic permittivity, at 0 K, in its magnetic order and averaged over that order's domains", "program": "dft", "known_error": "In our tests of this method on magnetic insulators in which HSE06 gave a value, most of them with a U, the electronic permittivity was typically 5% from the measured one (12 crystals, whose mean errors reached 10%), and the static one typically 7% (15, many measured at room temperature, whose mean errors reached 21%)."}, "notes": ["Perturbation theory here doesn't take r²SCAN with spin, so the electronic permittivity is HSE06's, on the same structure.", "The indices and the reflectance, at normal incidence, hold well below the gap and above the vibrations, and the polarisability is by Clausius and Mossotti's relation. A single permittivity is a mean over directions, and the single index and the reflectance follow from the mean electronic permittivity. The principal indices are listed lowest first, and the birefringence is their spread.", "Tensors have x along a and y in the plane of a and b, and a Born tensor is that of the atom at its site's listed position, with a row for each direction of the field. An element's sites are numbered in the structure's order.", "The listed frequencies are harmonic, at Γ and transverse, with each degenerate set given once. Stability away from Γ wasn't calculated.", "The remaining notes are on the crystal's structure and ground state.", "r²SCAN can choose the wrong magnetic order, or give one to a crystal that really has none."], "caution": "Some of these results are doubtful; see the notes after them.", "values": {"static_permittivity": 11.8, "electronic_permittivity": 5.51, "ionic_permittivity": 6.29, "refractive_index": 2.35, "principal_refractive_indices": [2.191, 2.364, 2.478], "birefringence": 0.288, "reflectance_below_the_gap": 0.162, "electronic_polarisability_Å3_per_formula_unit": 11.4, "static_permittivity_tensor": [[9.4, 0, 0.11], [0, 13.7, 0], [0.11, 0, 12.2]], "electronic_permittivity_tensor": [[4.8, 0, 0.06], [0, 5.59, 0], [0.06, 0, 6.14]], "born_charges_e": [{"site": "Sr", "mean": 2.06, "tensor": [[2.25, 0, -0.27], [0, 2.34, 0], [-0.18, 0, 1.61]]}, {"site": "Ca", "mean": 2.04, "tensor": [[1.51, 0, 0.27], [0, 2.09, 0], [0.54, 0, 2.52]]}, {"site": "N1", "mean": -2.85, "tensor": [[-2.15, 0, 0.1], [0, -3.31, 0], [0.09, 0, -3.09]]}, {"site": "N2", "mean": -1.26, "tensor": [[-1.61, 0, -0.1], [0, -1.13, 0], [-0.46, 0, -1.04]]}], "infrared_active_frequencies_cm-1": [133, 145, 194, 216, 227, 313, 315, 336, 426], "permittivity_that_each_adds": [0.08, 0.27, 0.78, 0.71, 0.19, 0.5, 1.87, 1.63, 0.27], "other_optical_frequencies_cm-1": [115, 123, 139, 184, 211, 281, 310, 314, 318, 321, 453, 1498], "highest_polar_longitudinal_frequency_cm-1": 480}, "structure": {"cell": {"a": 13.348, "b": 3.723, "c": 6.477, "beta": 99.13}, "sites": [["Sr", "4i", 0.1387, 0, 0.3964], ["Ca", "4i", 0.3334, 0, 0.1266], ["N", "4i", 0.2593, 0, 0.7623], ["N", "4i", 0.4736, 0, 0.4119]], "relaxed_in": "r²SCAN", "starting_structure": "a calculated one, made by putting other elements into a structure from the Materials Project or the Crystallography Open Database and relaxing it with the learned potential PET-OMat"}, "ground_state": {"method": "r²SCAN", "program": "dft", "energy_above_hull_meV_per_atom": 5, "magnetic_order": "antiferromagnetic"}, "notes_on_the_results": {"notes": ["Of the 6.29 that the ions add to the mean permittivity, 1.87 comes from the vibration at 315 cm⁻¹ (kinetic energy 85% N and 14% Ca), 1.63 from that at 336 cm⁻¹ (64% N and 35% Ca) and 0.78 from that at 194 cm⁻¹ (90% N). The lowest vibration that adds 0.1 or more is at 145 cm⁻¹ (43% Ca, 41% Sr and 16% N), and adds 0.27. The polar vibrations' mean frequency, weighted by what each adds and taken over inverse squares, is 260 cm⁻¹.", "The lowest optical vibration's kinetic energy is 99% Sr, and the highest one's 100% N.", "Where the gap without exact exchange is narrow or closed, as it is here, HSE06's electronic permittivity can be far off.", "Whether it has a gap depends on its magnetic state, since it is a metal in at least one other that was tried.", "The structure's symmetry forbids piezoelectricity.", "A comparison in PBEsol, on the crystal relaxed again, gave no result. In PBEsol the least direct gap is only 0.21 eV, under our limit of 0.3 eV, below which the response to a field may not be converged. That relaxation, and any run in PBEsol with phonons or Berry phases, count in this record's times, but not in its values.", "The remaining notes are on the crystal's structure and ground state.", "Where a spin is spread over several atoms, as here, the gap in r²SCAN was typically about half of HSE06's in our tests."]}, "run_times": {"this_property": ["r²SCAN finite-difference Γ-point phonons with their ground state (16 atoms, 150 k-points, spin-polarised): 10 min on 16 vCPUs (AMD EPYC).", "r²SCAN single point with Berry-phase polarisation, 25 runs (16 atoms, 150 k-points, spin-polarised): 14 to 44 s each on 16 vCPUs (AMD EPYC), summing to 14 min.", "HSE06 single point (16 atoms, 36 k-points, spin-polarised): 36 s on 16 vCPUs (AMD EPYC).", "HSE06 DFPT permittivity and Born charges with their ground state (16 atoms, 36 k-points, further k-points of its own for the field's response, spin-polarised): 6.0 min on 32 vCPUs (AMD EPYC).", "PBEsol single point (16 atoms, 36 k-points, spin-polarised): 16 s on 4 vCPUs (AMD EPYC).", "PBEsol single point (16 atoms, 150 k-points, spin-polarised): 19 s on 16 vCPUs (AMD EPYC).", "PBEsol relaxation (16 atoms, 64 k-points, spin-polarised, 6 steps): 14 s on 16 vCPUs (AMD EPYC).", "PBEsol single point with band energies, 3 runs (16 atoms, 150 k-points, spin-polarised): from 17 s (bands at 44 k-points) to 26 s (bands at 240 k-points) on 16 vCPUs (AMD EPYC), summing to 65 s.", "Together these used 10 vCPU-hours."]}}